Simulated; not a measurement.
{"formula": "Cr2RhN", "space_group": "P-6m2", "property": "relaxed structure and formation energy", "method": {"name": "r²SCAN", "program": "dft", "known_error": "On magnetic metals in our tests, it missed measured formation enthalpies by 0.08 eV per atom and volumes by 2% on average. Its competing phases and elements may have used any of our builds. Put on one zero, their energies agreed within 0.13 meV per atom in nine of ten, but about one magnetic run in fifty ended in another state."}, "notes": ["A learned potential took the relaxation's first steps, and DFT finished it. No distortion of lower symmetry was looked for, except any that an order of spins or orbitals brings, so the crystal may be unstable against one.", "The hull is built from a list of measured and predicted phases of these elements, in the same method. Most of those were relaxed by a learned potential and then loosely by DFT, which in a few left the potential's cell as it was.", "In our tests the cohesive energies of 22 transition metals missed by 0.4 eV per atom on average, and a compound carries its elements' errors in proportion.", "The states at the Fermi level are averaged over about 0.1 eV.", "Our list of phases has no other structure of this formula, so none was compared.", "A non-collinear magnetic order, of which none was calculated, may be lower.", "r²SCAN can give a metal moments that are too large, or that the real one lacks, and can choose the wrong order."], "values": {"formation_energy_eV_per_atom": -0.414, "energy_above_hull_meV_per_atom": 92, "cohesive_energy_eV_per_atom": 4.72, "band_gap_eV": 0.0, "states_at_fermi_level_per_eV_per_atom": 0.66, "unenhanced_sommerfeld_coefficient_mJ_per_K2_per_mol_of_atoms": 1.55, "density_g_per_cm3": 8.2, "volume_Å3_per_atom": 11.18, "magnetic_order": "antiferromagnetic", "kind_of_order_is_decided_in_this_method": true, "net_moment_μB_per_formula_unit": 0.0, "dimensions_of_bonding": 3, "is_polar": false, "nearest_neighbours_Å": {"Cr–N": 2.03, "Cr–Rh": 2.67}, "neighbours": {"Cr": "3 N at 2.03 Å, 7 Cr (1 at 2.50 and 6 at 2.76 Å) and 3 Rh at 2.67 Å", "Rh": "6 Cr at 2.67 Å and 6 Rh at 2.76 Å [anticuboctahedron]", "N": "6 Cr at 2.03 Å [NCr₆ trigonal prism]"}, "lowest_mixture_of_other_formulas": [{"formula": "CrN", "space_group": "Fm-3m", "share_of_atoms": 0.5, "formation_energy_eV_per_atom": -0.862, "structure_is_from": "the Materials Project"}, {"formula": "CrRh", "space_group": "P4/mmm", "share_of_atoms": 0.5, "formation_energy_eV_per_atom": -0.15, "structure_is_by_analogy": true}], "energy_above_that_mixture_meV_per_atom": 92}, "structure": {"cell": {"a": 2.763, "c": 6.767}, "sites": [["Cr", "2g", 0, 0, 0.3156], ["Rh", "1c", "1/3", "2/3", 0], ["N", "1f", "2/3", "1/3", 0.5]], "relaxed_in": "r²SCAN", "before_relaxation": {"source": "a calculated one from the Alexandria database", "space_group": "P-6m2", "cell": {"a": 2.693, "c": 6.773}, "sites": [["Cr", "2g", 0, 0, 0.3151], ["Rh", "1c", "1/3", "2/3", 0], ["N", "1f", "2/3", "1/3", 0.5]]}}, "notes_on_the_results": {"notes": ["Through its 3 N, Cr shares a face with 1 Cr, and corners with 12 Cr (Cr–N–Cr 86 to 134°). That count leaves out Rh.", "The formation energy is relative to antiferromagnetic bcc Cr, fcc Rh and N₂ molecules.", "In its magnetic order, a distortion strains the crystal by up to 0.4% and shifts atoms by up to 0.05 Å, which is averaged out in the structure that is given. Before that averaging, Cr has 3 N (1 at 2.01, 1 at 2.02 and 1 at 2.04 Å)."]}, "run_times": {"relaxation_and_ground_state": ["The learned potential PET-OMat, first guess at the structure, which DFT may not use (4 atoms): 9 s on 4 vCPUs (AMD EPYC).", "r²SCAN single point, 17 runs: from 5 s (4 atoms, 1,176 k-points, light settings) to 30 s (8 atoms, 588 k-points, spin-polarised, light settings) on 4 vCPUs (AMD EPYC), summing to 4.2 min.", "r²SCAN single point, 7 runs (spin-polarised): from 16 s (16 atoms, 288 k-points, light settings) to 73 s (16 atoms, 1,440 k-points) on 16 vCPUs (AMD EPYC), summing to 3.5 min.", "r²SCAN relaxation, 3 runs (4 atoms, 1,176 k-points, spin-polarised): from 17 s (6 steps) to 26 s (7 steps) on 4 vCPUs (AMD EPYC), summing to 65 s.", "r²SCAN relaxation, 6 runs (spin-polarised): from 15 s (8 atoms, 432 k-points, 7 steps) to 35 s (16 atoms, 240 k-points, 6 steps) on 16 vCPUs (AMD EPYC), summing to 2.4 min.", "r²SCAN single point with band energies (16 atoms, 1,440 k-points, bands at 220 k-points, spin-polarised): 1.8 min on 16 vCPUs (AMD EPYC).", "Together these used 2.4 vCPU-hours."]}}